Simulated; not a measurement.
{"step": "CH2C(O)CHC* + O* → CHC(O)CHC* + OH*", "face": "Mo(110)", "about": "Part of a network of reactions for the thermal atomic layer deposition of Mo on itself. The slab was cut from the crystal at rev-vdW-DF2's lattice (a = 3.149 Å), and is 6.7 Å thick, with its lowest 50% of atoms held. In rev-vdW-DF2's tests of this slab with Cl, CO and an adatom, a finer k-mesh than the energies' moved an energy of adsorption by up to 0.03 eV (1.5%), a wider cell (where the site was the same) by 0.02 eV (0.8%), and more held layers by 0.02 eV (0.9%), where the percentages are of those energies' mean size. ", "method": "Plane-wave PAW DFT in our DFT code. rev-vdW-DF2 made the structures and vibrations, from starts that learned potentials proposed, and r²SCAN+rVV10, optB88-vdW and RPBE are single points on those structures. optB88-vdW is close kin to rev-vdW-DF2, so their agreement shows little, and RPBE has no dispersion, so it binds large fragments too weakly. A star marks what is adsorbed. Each fragment is alone in its cell on a clean face, where a film that grows is crowded and rough. Energies are electronic, with no zero-point energy unless they say so. The slab is Mo64, with its lowest 32 atoms held, in a cell of 1.12 nm² by 22.5 Å, with a dipole correction. Its k-mesh is 2×2 shifted for structures and 3×3 for energies, which are extrapolated from a Gaussian smearing of 0.2 eV. Each energy had a search for lower electronic states. rev-vdW-DF2's also tested for a magnet, and the other methods have spin only where it found one. Wavenumbers are with the slab held still, so by the reduced mass the stretch of a bond to one of its atoms is too low, by up to about half where that atom is much the lighter. Reactants and products are each at their lowest found, and apart, from runs that aren't among those timed here. Atoms count as bonded within 1.22 times the sum of their covalent radii plus 0.1 Å, and hollows of different stacking aren't told apart.", "search": "The learned potential PET-MAD began 18 scans and 40 guesses with the bonds half made, and refined the lowest, which it also tried at 24 other places. Another learned potential climbed from 32 copies of the lowest tops. DFT tried 1 of the lowest paths, and a lower one may exist. Moves between sites and conformers are taken to be faster than the step. One calculator jumped between all these structures, which is the likely cause of any warning on its trajectory's energy.", "known_errors": ["Against 15 barriers of small molecules on Ru, Rh, Ir and NiAl, derived from measurements (three are those of functionals that match molecular beams, one of them RPBE), the mean absolute error was 0.41 eV (46% of the mean size) in rev-vdW-DF2, 0.50 (55%) in r²SCAN+rVV10, 0.35 (39%) in optB88-vdW and 0.16 (18%) in RPBE. On average rev-vdW-DF2 put the 7 from the gas 0.56 eV (77%) too low, the 5 splittings on the surface 0.29 eV (31%) too low and the 3 recombinations 0.28 eV (22%) too high. In rev-vdW-DF2, 29 differences between them of over 0.2 eV (0.87 on average) were 58% off, and 86% had the right sign. So rev-vdW-DF2 missed our pass mark (0.2 eV and 25%, with differences under 50% off and 85% right in sign). RPBE met it. Trends between faces are barely tested. No measured case had a halogen, a precursor or a large ligand, or was on Mo or a silicide.", "A random 162 steps were searched again on PET-MAD alone, about three times as hard and from another seed. In rev-vdW-DF2 its top was over 0.1 eV lower (about 14% of a typical barrier) in 24, and that much higher in 11. Only 10 of the lower ones were converged saddles that lead to the products, and those were at most 0.5 eV lower.", "As a test of the program alone, VASP made r²SCAN+rVV10 single points on the same structures for 1099 steps of smaller fragments without spin. Its barriers differed from our DFT code's by a mean 0.004 eV (0.6% of their mean size), and by at most 0.03."], "outcome": "The top is a saddle that was converged on DFT's forces, with a negative curvature along its mode. DFT relaxations from its two sides gave the structures before and after it. Those could stop at 0.05 eV/Å, so either may be a shelf and no true minimum.", "top_above_the_reactants_eV": {"rev-vdW-DF2": 1.59, "r²SCAN+rVV10": 1.63, "optB88-vdW": 1.67, "RPBE": 1.69, "range": "0.10 eV, 6% of their mean size (0.08 eV without RPBE)"}, "reaction_energy_eV": {"rev-vdW-DF2": 1.13, "r²SCAN+rVV10": 1.17, "optB88-vdW": 1.17, "RPBE": 1.19, "range": "0.06 eV, 5% of their mean size (0.04 eV without RPBE)", "signs": "agree"}, "rates": {"about": "By transition-state theory, at kT/h over the highest in free energy of the top and the two sides, with no tunnelling, diffusion or count of equivalent paths. Where two fragments meet, a constant is per site, and is to be multiplied by both coverages. The adsorbate's atoms vibrate harmonically on a rigid slab, with imaginary modes and those under 50 cm⁻¹ raised to that, which understates the entropy of what is loosely bound.", "°C": [200, 300, 400], "forward": {"rev-vdW-DF2_zero_point_change_to_the_top_eV": -0.13, "rev-vdW-DF2_prefactor_over_the_top_at_300_°C_per_s": "4.8e+12", "log10_rate_constant_per_s": {"rev-vdW-DF2": [-2.9, -0.2, 1.8], "r²SCAN+rVV10": [-3.4, -0.5, 1.5], "optB88-vdW": [-3.8, -0.9, 1.2], "RPBE": [-4.0, -1.0, 1.0], "range": [1.1, 0.8, 0.8], "range_without_RPBE": [0.9, 0.7, 0.6]}}, "backward": {"rev-vdW-DF2_zero_point_change_to_the_top_eV": -0.1, "rev-vdW-DF2_prefactor_over_the_top_at_300_°C_per_s": "4.0e+12", "log10_rate_constant_per_s": {"rev-vdW-DF2": [8.8, 9.5, 9.9], "r²SCAN+rVV10": [8.7, 9.4, 9.9], "optB88-vdW": [8.4, 9.1, 9.6], "RPBE": [8.3, 9.1, 9.6], "range": [0.5, 0.4, 0.3], "range_without_RPBE": [0.4, 0.4, 0.3]}}}, "in_rev-vdW-DF2": {"apart": {"CH2C(O)CHC*": "C to 3 Mo; C to 2 Mo (×2); C to 1 Mo; O to 2 Mo", "O*": "O to 3 Mo", "CHC(O)CHC*": "C to 3 Mo; C to 2 Mo (×2); C to 1 Mo; O to 2 Mo", "OH*": "O to 3 Mo"}, "along_the_path": {"before": {"eV_against_the_top_on_the_structures_mesh": -1.47, "parting_C5–H6_Å": 1.09, "forming_H6–O9_Å": 2.33, "bonded": "C to 3 Mo; C to 2 Mo; C to 1 Mo (×2); O to 2 Mo; O to 3 Mo"}, "top": {"eV_against_the_top_on_the_structures_mesh": 0.0, "parting_C5–H6_Å": 1.65, "forming_H6–O9_Å": 1.12, "bonded": "C to 3 Mo; C to 2 Mo (×2); C to 1 Mo; H to 1 Mo; O to 2 Mo; O to 3 Mo"}, "after": {"eV_against_the_top_on_the_structures_mesh": -0.26, "parting_C5–H6_Å": 2.83, "forming_H6–O9_Å": 0.97, "bonded": "C to 3 Mo; C to 2 Mo (×2); C to 1 Mo; O to 2 Mo; O to 3 Mo"}}, "at_the_top": {"bonds_to_the_slab_Å": {"C1–Mo(s)": [2.12, 2.13, 2.15], "C2–Mo(s)": [2.49, 2.52], "C4–Mo(s)": [2.22], "C5–Mo(s)": [2.28, 2.31], "H6–Mo(s)": [2.16], "O8–Mo(s)": [2.08, 2.16], "O9–Mo(s)": [2.1, 2.11, 2.3]}, "own_bonds_Å": {"C1–C2": 1.46, "C2–H3": 1.1, "C2–C4": 1.48, "C4–C5": 1.44, "C5–H7": 1.1, "C4–O8": 1.39, "H6–O9": 1.12}, "bader_charge_e": -2.84, "bader_charges_e": {"C1": -0.84, "C2": -0.17, "H3": 0.06, "C4": 0.34, "C5": -0.54, "H6": 0.5, "H7": 0.04, "O8": -1.08, "O9": -1.15}, "work_function_eV": {"clean": 4.84, "with_it": 4.65}, "d_band_centre_of_the_bonded_atoms_when_clean_eV": -0.21, "largest_move_of_a_slab_atom_Å": 0.22, "wavenumbers_cm-1": "850i 193 238 259 305 350 368 401 429 457 460 539 574 616 664 731 766 840 975 1062 1074 1138 1187 1259 1592 3006 3017", "structure_Å": "C1 0.00 0.00 1.35; C2 0.88 -0.94 2.03; H3 0.54 -1.67 2.77; C4 2.33 -0.64 2.00; C5 3.44 -1.56 1.98; H6 4.72 -0.52 2.02; H7 3.38 -2.42 2.66; O8 2.57 0.67 1.61; O9 5.34 0.20 1.45; Mo(s) -1.46 0.98 0.14; Mo(s) -0.53 -1.59 0.04; Mo(s) 1.28 1.16 0.06; Mo(s) 2.20 -1.75 0.08; Mo(s) 4.89 -1.67 0.19; Mo(s) 4.01 1.09 0.07; Mo(s) 6.77 0.94 0.09"}}, "run_times": ["a search for a fragment's poses with the learned potential PET-MAD (72 atoms): 400 s on 16 vCPUs (AMD EPYC).", "a search for a step's saddles with the learned potential PET-MAD (73 atoms): 887 s on 16 vCPUs (AMD EPYC).", "rev-vdW-DF2 search for a saddle and its ends in our DFT code, with the learned potential PET-MAD choosing the steps (73 atoms): 310 s on 16 vCPUs (AMD EPYC).", "rev-vdW-DF2 relaxation of a slab in our DFT code (64 atoms): 29 s on 16 vCPUs (AMD EPYC).", "rev-vdW-DF2 single point on a slab in our DFT code, with a search for lower electronic states, 3 runs (64 to 73 atoms): 19 to 252 s each on 16 vCPUs (AMD EPYC).", "r²SCAN+rVV10 single point on a slab in our DFT code, with a search for lower electronic states, 2 runs (64 to 73 atoms): 123 to 129 s each on 16 vCPUs (AMD EPYC).", "optB88-vdW single point on a slab in our DFT code, with a search for lower electronic states, 2 runs (64 to 73 atoms): 37 to 70 s each on 16 vCPUs (AMD EPYC, Intel Xeon).", "RPBE single point on a slab in our DFT code, with a search for lower electronic states, 2 runs (64 to 73 atoms): 32 to 43 s each on 16 vCPUs (AMD EPYC).", "searches for saddles and their ends with a learned potential, and not DFT (73 atoms): 5 s on one shared H100.", "rev-vdW-DF2 force constants of an adsorbate by finite differences in our DFT code, 2 runs (73 atoms): 710 to 953 s each on 16 vCPUs (Intel Xeon)."]}